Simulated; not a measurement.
{"formula": "Ag2RuF6", "space_group": "P4_2/mnm", "property": "infrared spectrum", "method": {"name": "r²SCAN, from the harmonic vibrations at Γ and the Born charges, with those charges from Berry phases, and with the electronic permittivity in HSE06", "program": "dft", "known_error": "In our tests of r²SCAN on 200 measured infrared and Raman lines of 41 crystals, half of the frequencies were within 1.6% and nine in ten within 7%, soft ones worst, but no intensity was compared with a measurement; none of those tests was on a magnet."}, "notes": ["In our tests HSE06's electronic permittivity was 5% below the measured one in MnO, and 7 to 25% below PBEsol+U's in four oxides.", "By symmetry, the optical modes are 4A1g + 2B1g + 4B2g + 6Eg, seen in Raman spectra alone; 4A2u + 8Eu, seen in infrared spectra alone; and A1u + 2A2g + 5B1u + B2u, seen in neither.", "Only a few kinds of bond are examined in naming a mode's motion, so it may also stretch others.", "The lines are at their harmonic, transverse frequencies, and a negative one is imaginary. Stability away from Γ wasn't calculated. Intensities are areas, averaged over directions and for a mole of the formula as it's written. A relative one has the largest as 100, and is null where symmetry forbids the line. Brackets give the direction of the field that is absorbed. Only the main shares of the kinetic energy are given.", "The remaining notes are on the crystal's structure and ground state.", "r²SCAN can choose the wrong magnetic order, or give one to a crystal that really has none."], "caution": "Some of these results are doubtful; see the notes after them.", "structure": {"cell": {"a": 5.153, "c": 10.57}, "sites": [["Ag", "4e", 0, 0, 0.3356], ["Ru", "2a", 0, 0, 0], ["F", "4f", 0.2596, 0.2596, 0], ["F", "8j", 0.3202, 0.3202, 0.3627]], "relaxed_in": "r²SCAN", "starting_structure": "a calculated one from the Open Quantum Materials Database"}, "values": {"infrared_active_lines": 12, "strongest_line_cm-1": null, "as_calculated_for_the_unstable_structure": {"strongest_line_cm-1": 561, "its_intensity_km_per_mol": 700, "total_intensity_km_per_mol": 2275, "highest_polar_longitudinal_frequency_cm-1": 626, "lines": [{"frequency_cm-1": -40, "symmetry": "B1g", "relative_intensity": null, "raman_active": true, "kinetic_energy": "F 100%", "motion": "turns RuF₆ groups"}, {"frequency_cm-1": -34, "symmetry": "A2g", "relative_intensity": null, "raman_active": false, "kinetic_energy": "F 100%", "motion": "turns RuF₆ groups"}, {"frequency_cm-1": 13, "symmetry": "Eg", "relative_intensity": null, "raman_active": true, "kinetic_energy": "Ag 80%, F 20%"}, {"frequency_cm-1": 35, "symmetry": "Eu (⊥ c)", "relative_intensity": 0, "raman_active": false, "kinetic_energy": "Ag 37%, F 32%, Ru 30%", "motion": "shifts RuF₆ groups"}, {"frequency_cm-1": 72, "symmetry": "B1u", "relative_intensity": null, "raman_active": false, "kinetic_energy": "Ag 82%"}, {"frequency_cm-1": 74, "symmetry": "Eg", "relative_intensity": null, "raman_active": true, "kinetic_energy": "Ag 52%, F 48%"}, {"frequency_cm-1": 78, "symmetry": "Eu (⊥ c)", "relative_intensity": 9, "raman_active": false, "kinetic_energy": "Ag 59%, F 30%"}, {"frequency_cm-1": 97, "symmetry": "A1g", "relative_intensity": null, "raman_active": true, "kinetic_energy": "Ag 98%"}, {"frequency_cm-1": 102, "symmetry": "Eg", "relative_intensity": null, "raman_active": true, "kinetic_energy": "F 53%, Ag 47%"}, {"frequency_cm-1": 109, "symmetry": "B2g", "relative_intensity": null, "raman_active": true, "kinetic_energy": "Ag 96%"}, {"frequency_cm-1": 123, "symmetry": "B1u", "relative_intensity": null, "raman_active": false, "kinetic_energy": "Ru 44%, F 42%", "motion": "shifts RuF₆ groups"}, {"frequency_cm-1": 131, "symmetry": "Eu (⊥ c)", "relative_intensity": 8, "raman_active": false, "kinetic_energy": "F 44%, Ag 43%"}, {"frequency_cm-1": 136, "symmetry": "A2u (∥ c)", "relative_intensity": 13, "raman_active": false, "kinetic_energy": "Ag 50%, F 26%, Ru 25%", "motion": "stretches Ag–F"}, {"frequency_cm-1": 164, "symmetry": "A1u", "relative_intensity": null, "raman_active": false, "kinetic_energy": "F 100%", "motion": "bends RuF₆ groups"}, {"frequency_cm-1": 167, "symmetry": "B2u", "relative_intensity": null, "raman_active": false, "kinetic_energy": "F 100%", "motion": "bends RuF₆ groups"}, {"frequency_cm-1": 177, "symmetry": "Eg", "relative_intensity": null, "raman_active": true, "kinetic_energy": "F 80%, Ag 20%", "motion": "turns RuF₆ groups"}, {"frequency_cm-1": 188, "symmetry": "B1g", "relative_intensity": null, "raman_active": true, "kinetic_energy": "F 100%", "motion": "bends RuF₆ groups"}, {"frequency_cm-1": 190, "symmetry": "A2g", "relative_intensity": null, "raman_active": false, "kinetic_energy": "F 100%", "motion": "bends RuF₆ groups"}, {"frequency_cm-1": 213, "symmetry": "Eu (⊥ c)", "relative_intensity": 0, "raman_active": false, "kinetic_energy": "F 69%, Ru 22%", "motion": "bends RuF₆ groups"}, {"frequency_cm-1": 216, "symmetry": "Eg", "relative_intensity": null, "raman_active": true, "kinetic_energy": "F 98%", "motion": "bends RuF₆ groups"}, {"frequency_cm-1": 226, "symmetry": "Eu (⊥ c)", "relative_intensity": 3, "raman_active": false, "kinetic_energy": "F 67%, Ru 32%", "motion": "bends RuF₆ groups"}, {"frequency_cm-1": 244, "symmetry": "A1g", "relative_intensity": null, "raman_active": true, "kinetic_energy": "F 98%", "motion": "bends RuF₆ groups"}, {"frequency_cm-1": 259, "symmetry": "Eu (⊥ c)", "relative_intensity": 0, "raman_active": false, "kinetic_energy": "F 90%", "motion": "bends RuF₆ groups"}, {"frequency_cm-1": 260, "symmetry": "A2u (∥ c)", "relative_intensity": 0, "raman_active": false, "kinetic_energy": "F 96%", "motion": "bends RuF₆ groups"}, {"frequency_cm-1": 263, "symmetry": "B1u", "relative_intensity": null, "raman_active": false, "kinetic_energy": "F 93%", "motion": "bends RuF₆ groups"}, {"frequency_cm-1": 280, "symmetry": "B2g", "relative_intensity": null, "raman_active": true, "kinetic_energy": "F 96%", "motion": "bends RuF₆ groups"}, {"frequency_cm-1": 314, "symmetry": "B1u", "relative_intensity": null, "raman_active": false, "kinetic_energy": "F 90%", "motion": "bends RuF₆ groups"}, {"frequency_cm-1": 331, "symmetry": "A2u (∥ c)", "relative_intensity": 8, "raman_active": false, "kinetic_energy": "F 87%", "motion": "bends RuF₆ groups"}, {"frequency_cm-1": 493, "symmetry": "B2g", "relative_intensity": null, "raman_active": true, "kinetic_energy": "F 100%", "motion": "stretches Ru–F antisymmetrically"}, {"frequency_cm-1": 494, "symmetry": "A1g", "relative_intensity": null, "raman_active": true, "kinetic_energy": "F 100%", "motion": "stretches Ru–F antisymmetrically"}, {"frequency_cm-1": 511, "symmetry": "Eg", "relative_intensity": null, "raman_active": true, "kinetic_energy": "F 100%", "motion": "stretches Ru–F antisymmetrically"}, {"frequency_cm-1": 518, "symmetry": "A2u (∥ c)", "relative_intensity": 83, "raman_active": false, "kinetic_energy": "F 66%, Ru 34%", "motion": "stretches Ru–F antisymmetrically"}, {"frequency_cm-1": 528, "symmetry": "Eu (⊥ c)", "relative_intensity": 99, "raman_active": false, "kinetic_energy": "F 71%, Ru 29%", "motion": "stretches Ru–F antisymmetrically"}, {"frequency_cm-1": 561, "symmetry": "Eu (⊥ c)", "relative_intensity": 100, "raman_active": false, "kinetic_energy": "F 71%, Ru 29%", "motion": "stretches Ru–F antisymmetrically"}, {"frequency_cm-1": 573, "symmetry": "B2g", "relative_intensity": null, "raman_active": true, "kinetic_energy": "F 100%", "motion": "stretches Ru–F"}, {"frequency_cm-1": 573, "symmetry": "A1g", "relative_intensity": null, "raman_active": true, "kinetic_energy": "F 100%", "motion": "stretches Ru–F"}, {"frequency_cm-1": 579, "symmetry": "B1u", "relative_intensity": null, "raman_active": false, "kinetic_energy": "F 67%, Ru 33%", "motion": "stretches Ru–F antisymmetrically"}]}}, "ground_state": {"method": "r²SCAN", "program": "dft", "energy_above_hull_meV_per_atom": 0, "magnetic_order": "ferromagnetic", "kind_of_order_is_decided_in_this_method": false}, "notes_on_the_results": {"notes": ["The second strongest line, at 528 cm⁻¹, is 99% as strong as the strongest, so a small error could make them change places. No line or strength counts as a value, since the structure is unstable.", "The Born charges, as means over directions and each element's atoms, are 1.36 for Ag, 4.03 for Ru and −1.12 for F. A line's dipole needn't follow from the mean Born charges, since their principal values run from 3.15 to 4.97 for Ru and from −2.43 to −0.46 for F.", "An imaginary frequency means that in r²SCAN the crystal would distort along that vibration. Moving the atoms along the vibration at 40i cm⁻¹ would lower the space group to Pnnm.", "The remaining notes are on the crystal's structure and ground state.", "The magnetic order is undecided, since the lowest states are too close to rank with confidence.", "The gap depends on the order: in r²SCAN and on the same k-points, another state, with opposed spins and no net moment, has a gap that is 0.09 eV wider.", "Without a U, the gap in r²SCAN of a compound with moments on an open d shell can be several times too narrow.", "The ground state leaves out spin–orbit coupling, which is strong on Ru, and can change or remove the moments, and with them the order and any gap."]}, "run_times": {"this_property": ["r²SCAN finite-difference Γ-point phonons with their ground state (18 atoms, 128 k-points, spin-polarised): 5.4 min on 16 vCPUs (Intel Xeon).", "r²SCAN single point with Berry-phase polarisation, 13 runs (18 atoms, 196 k-points, spin-polarised): 15 s to 2.0 min each on 16 vCPUs, summing to 11 min.", "HSE06 single point (18 atoms, 32 k-points, spin-polarised): 33 s on 16 vCPUs (Intel Xeon).", "HSE06 DFPT permittivity and Born charges with their ground state (18 atoms, 32 k-points, further k-points of its own for the field's response, spin-polarised): 5.7 min on 32 vCPUs (AMD EPYC).", "Together these used 7.6 vCPU-hours."]}}